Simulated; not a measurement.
{"formula": "FePaGe2O8", "space_group": "I-4m2", "property": "altermagnetism and spin splitting", "method": {"name": "r²SCAN+U (U = 2.5 eV on Fe)", "program": "dft", "known_error": "Its classing of a given order agreed with a second analysis for all 137 antiferromagnets in our tests, so it is as sure as the calculated order and structure."}, "notes": ["The values leave out spin–orbit coupling.", "The remaining notes are on the crystal's structure and ground state.", "Few compounds of Pa have been made, so a missing competing phase is likelier than usual.", "In our tests on oxides, the gap in r²SCAN with a U missed measured ones by 0.5 eV on average, and was about as often too wide as too narrow.", "With spin–orbit coupling a gap in r²SCAN+U is usually too narrow, so it needn't be nearer the real one than the gap without.", "r²SCAN+U can choose the wrong magnetic order, or give one to a crystal that really has none."], "values": {"is_altermagnet": false, "largest_spin_moment_within_a_sphere_μB": 4.13}, "structure": {"cell": {"a": 6.745, "c": 6.416}, "sites": [["Fe", "2a", 0, 0, 0], ["Pa", "2c", 0, 0.5, 0.25], ["Ge", "2b", 0, 0, 0.5], ["Ge", "2d", 0, 0.5, 0.75], ["O", "8i", 0.1856, 0, 0.6865], ["O", "8i", 0.305, 0, 0.0657]], "relaxed_in": "r²SCAN+U (U = 2.5 eV on Fe)", "starting_structure": "a calculated one from the Alexandria database"}, "ground_state": {"method": "r²SCAN+U", "program": "dft", "energy_above_hull_meV_per_atom": 127, "magnetic_order": "antiferromagnetic"}, "notes_on_the_results": {"notes": ["In the calculated order, spins are opposed in half of the Fe–Fe pairs at 5.75 Å and in none at 6.42 Å. The real crystal's pattern can be another.", "It isn't an altermagnet, since a translation takes one spin's atoms to the other's, which makes the two spins' bands the same at every k-point. None of the orders that were searched is one."]}}